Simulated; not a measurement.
{"formula": "BiInS", "space_group": "C2/m", "property": "spin–orbit splittings at the band edges", "method": {"name": "r²SCAN with spin–orbit coupling", "program": "dft", "known_error": "In our tests on 11 semiconductors with no atom heavier than tellurium, r²SCAN's split-off energies were typically 5% under the measured ones (in Carrier and Wei, arXiv:cond-mat/0403409), while its gaps are usually too narrow, and its spin splittings have had only one test against measurement (Sakano et al., arXiv:1205.3005)."}, "notes": ["The bands, and so the gap, were made self-consistent with spin–orbit coupling, with no atom moved.", "The crystal has an inversion, which with time reversal keeps every level twofold, so no band's spins are split.", "Coordinates of k are in the reciprocal axes of the conventional cell.", "The remaining notes are on the crystal's structure and ground state.", "The ground state's two gaps alone don't show whether spin–orbit coupling has inverted the bands.", "Without spin–orbit coupling, the gap in r²SCAN+rVV10 of a compound of Pb, Bi or Po can be far wider than the real one, as it is in PbTe and Bi₂Te₃.", "With spin–orbit coupling a gap in r²SCAN+rVV10 is usually too narrow, unless the bands are inverted, so it needn't be nearer the real one than the gap without."], "caution": "Some of these results are doubtful; see the notes after them.", "values": {"r²SCAN_gap_without_the_coupling_eV": 0.77, "r²SCAN_gap_with_the_coupling_eV": 0.31, "valence_top_at": "near k = (0.52, 0, 0.17)", "conduction_bottom_at": "near k = (0.59, 0, 0.13)", "valence_spin_splitting_meV": 0, "valence_spin_splitting_coefficient_α_eV_Å": 0, "conduction_spin_splitting_meV": 0, "conduction_spin_splitting_coefficient_α_eV_Å": 0}, "structure": {"cell": {"a": 12.484, "b": 4.084, "c": 7.803, "beta": 115.59}, "sites": [["Bi", "4i", 0.1512, 0, 0.4435], ["In", "4i", 0.1706, 0, 0.0924], ["S", "4i", 0.3873, 0, 0.1292]], "relaxed_in": "r²SCAN+rVV10", "starting_structure": "a calculated one from the Alexandria database"}, "ground_state": {"method": "r²SCAN+rVV10", "program": "dft", "energy_above_hull_meV_per_atom": 50, "magnetic_order": "none"}, "notes_on_the_results": {"notes": ["In so narrow a gap the coupling may have inverted the bands, which this calculation doesn't check.", "Without the coupling, neither edge is a threefold level that lies clear of the other bands, so no split-off energy is given.", "The remaining notes are on the crystal's structure and ground state.", "The crystal lies 50 meV per atom above another structure of this formula, one built by analogy with a form of BiInTe, in space group Pnma."]}, "run_times": {"this_property": ["r²SCAN single point, 2 runs (6 atoms): 8 s (60 k-points) and 17 s (240 k-points) on 4 vCPUs (Intel Xeon).", "r²SCAN single point with band energies (6 atoms, 120 k-points, bands at 225 k-points): 5 s on 16 vCPUs (AMD EPYC).", "r²SCAN single point with band energies, 2 runs (6 atoms, 120 k-points): 6 s (bands at 20 k-points) and 7 s (bands at 17 k-points) on 4 vCPUs (AMD EPYC).", "r²SCAN+SOC single point with band energies (6 atoms, 108 k-points, with a search for the band edges): 65 s on 16 vCPUs (AMD EPYC).", "Together these used 21 vCPU-minutes."]}}